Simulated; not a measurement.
{"formula": "Mg3Sb2", "space_group": "P-3m1", "property": "relaxed structure and ground state", "method": {"name": "vdW-DF2", "program": "VASP 6.6.1", "in_general": "The crystal is relaxed with density functional theory in VASP, a plane-wave PAW code, using vdW-DF2, a nonlocal van der Waals functional, with spin. DFT starts from a learned potential's guess (PET-MAD or PET-OMat) where that lies near the starting structure, and from the starting structure too where the guess goes far. A few collinear magnetic orders are tried wherever a moment survives, and the relaxation keeps the starting symmetry unless such an order lowers it. All this is at 0 K, for perfectly ordered crystals, without zero-point energy, spin–orbit coupling or a Hubbard U. VASP gives the energies, forces and stresses, and our own optimiser moves the atoms and the cell, with the stress corrected for the finite cutoff."}, "structure": {"cell": {"a": 4.678, "c": 7.505}, "sites": [["Mg", "1a", 0, 0, 0], ["Mg", "2d", "1/3", "2/3", 0.3685], ["Sb", "2d", "1/3", "2/3", 0.7676]], "relaxed_in": "vdW-DF2", "starting_structure": "a measured one from the Crystallography Open Database", "before_relaxation": {"space_group": "P-3m1", "cell": {"a": 4.573, "c": 7.229}, "sites": [["Mg", "1a", 0, 0, 0], ["Mg", "2d", "1/3", "2/3", 0.37], ["Sb", "2d", "1/3", "2/3", 0.765]]}}, "values": {"volume_Å3_per_atom": 28.44, "density_g_per_cm3": 3.69, "formation_energy_eV_per_atom": -0.407, "band_gap_eV": 0.0, "magnetic_order": "none"}, "measured": ["Measured at an unlisted temperature: a = 4.573 Å and c = 7.229 Å (Zeitschrift für Physikalische Chemie, Abteilung B: Chemie der Elementarprozesse, Aufbau der Materie 21, 138, 1933; COD 1539534). Cells that old were often given in kX units, and so may be 0.2% too short. The relaxed volume is 8.6% larger. In the measured cell, the relaxed fractional coordinates put every atom within 0.02 Å of its measured place."], "notes_on_the_results": {"notes": ["Relaxed Mg₃Sb₂: space group P-3m1, 5 atoms in the primitive cell, 28.44 Å³ per atom, 3.69 g/cm³", "Neighbours: Mg1 has 6 Sb at 3.21 Å [octahedron, angles 87 to 93°]. Mg2 has 4 Sb (3 at 2.89 and 1 at 2.99 Å) and 3 Mg at 3.34 Å. Sb has 7 Mg (3 at 2.89, 1 at 2.99 and 3 at 3.21 Å).", "Formation energy: −0.407 eV per atom, from hcp Mg (space group P6_3/mmc) and rhombohedral Sb (space group R-3m).", "Magnetism: no moments survive from a start with parallel spins.", "Band gap (vdW-DF2): none, or under 0.05 eV, as the valence and conduction bands touch or nearly do. They are at most 0.04 eV apart, and the search goes no further. The density of states at the Fermi level, averaged over about 0.1 eV, is under 0.02 per eV per atom."]}, "run_times": {"this_calculation": ["VASP, vdW-DF2 single point, 2 runs (5 atoms): 32 s (36 k-points, spin-polarised, light settings) and 58 s (196 k-points) on 16 vCPUs (AMD EPYC).", "The learned potential PET-OMat, finite-difference Hessian to precondition DFT's relaxation (5 atoms): 10 s on 4 vCPUs (Intel Xeon).", "VASP, vdW-DF2 relaxation (5 atoms, 100 k-points, 4 steps): 2.2 min on 16 vCPUs (Intel Xeon).", "VASP, vdW-DF2 single point with band energies, 2 runs (5 atoms, 196 k-points): 46 s (bands at 16 k-points) and 4.7 min (bands at 498 k-points) on 16 vCPUs.", "Together these used 2.4 vCPU-hours."]}}